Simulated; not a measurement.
{"formula": "SrLaAgS3", "space_group": "Pnma", "property": "band gap", "method": {"name": "HSE06, without phonons or spin–orbit coupling, but for the values that name the coupling", "program": "dft", "known_error": "In our tests on 80 compounds of Cu or Ag, HSE06 missed the measured gap by 0.35 eV on average, and was usually too narrow."}, "notes": ["HSE06's band edges were sought on its k-mesh, at points where the ground state's bands lie at or near their edges, and where its own levels pointed to a narrower gap. So a place that symmetry doesn't fix is usually taken from those bands, and is only rough.", "Coordinates of k are in the reciprocal axes of the conventional cell."], "values": {"band_gap_eV": 2.55, "gap_type": "indirect, but nearly direct", "valence_top_at": "Γ", "conduction_bottom_at": "near k = (0, 0, 0.33)", "least_direct_gap_eV": 2.57, "least_direct_gap_at": "Γ", "band_gap_with_spin_orbit_eV": 2.55}, "structure": {"cell": {"a": 11.427, "b": 4.259, "c": 11.86}, "sites": [["Ag", "4c", 0.2463, 0.25, 0.2164], ["Sr", "4c", 0.3219, 0.25, 0.4969], ["La", "4c", 0.4902, 0.25, 0.8165], ["S", "4c", 0.0428, 0.25, 0.1404], ["S", "4c", 0.2211, 0.25, 0.822], ["S", "4c", 0.3954, 0.25, 0.0588]], "relaxed_in": "r²SCAN", "starting_structure": "a calculated one from the Open Quantum Materials Database"}, "ground_state": {"method": "r²SCAN", "program": "dft", "energy_above_hull_meV_per_atom": 34, "band_gap_eV": 2.03, "magnetic_order": "none"}, "notes_on_the_results": {"notes": ["At their nearest, the two edges' k-points lie 0.18 Å⁻¹ apart.", "Spin–orbit coupling doesn't change the gap in r²SCAN on this structure, and so is taken not to change HSE06's."]}, "run_times": {"this_property": ["HSE06 single point with band energies (24 atoms, 24 k-points, bands at 3 k-points): 36 s on 32 vCPUs (Intel Xeon).", "r²SCAN+SOC single point with band energies (24 atoms, 20 k-points, with a search for the band edges over many further k-points): 19 s on 16 vCPUs (AMD EPYC).", "Together these used 24 vCPU-minutes.", "Of these, the runs added for a study of the band edges with spin–orbit coupling (methods run: r²SCAN+SOC) used 5.1 vCPU-minutes.", "A calculation may also rest on runs that weren't added for it."]}}